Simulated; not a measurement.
{"material": "amorphous Ta₀.₉Hf₀.₁O₂.₄₅ on Ge", "family": "amorphous insulators on silicon, germanium and other cubic channels", "design": {"channel": "Ge", "host": "Ta", "guest": "Hf", "share": 0.1, "nitrogen": 0}, "what": "one cell of amorphous Ta₀.₉Hf₀.₁O₂.₄₅", "formula": "Hf3Ta26O71", "method": "Quenched from the melt with the learned potential PET-MAD, which also gave the vibrations, and relaxed with its cell in r²SCAN (our DFT code). The gap with vibrations is from one snapshot, so its difference from the gap at rest is noisy. A gap is at Γ. It passes over one filled level for every 20 anions, and up to as many empty ones that are spread over fewer than ten atoms. The optical permittivity is from r²SCAN in VASP.", "check_against_measurements": {"summary": "This method failed its check, against internal photoemission from one group on 12 channels and photoemission from seven groups on silicon. Between channels, a change in the insulator's conduction edge over the channel's valence edge was 0.68 eV off (root mean square), where 0.5 was allowed and predicting no change gives 0.70. A change of insulator was 0.69 eV off for electrons, against 0.64, and 0.87 for holes, against 0.92. Without silica, both were about twice as far off as predicting no change. Against internal photoemission, the conduction edges of insulators other than silica lay 0.5 eV too low on silicon, on average, and 0.5 eV too high on germanium. Barriers for holes were 0.7 eV too high on average, and Al₂O₃'s and HfO₂'s on silicon 0.9 to 2.3 eV too high. Nine of the alloy channels weren't compared, SiGe among them. The channel's gap, which the barrier for electrons subtracts, is unchecked, as are the density, the permittivity and the bonds.", "properties": {}}, "caveats": ["By our own rule, a cell is partly crystallised if its cations' strongest Bragg peak is over half a perfect crystal's. Glassy ones have 0.15 to 0.4 of it, and some lie between.", "The hybrid's gaps of these glasses can miss those of real films by about 2 eV either way. Silica's is 9.9 eV against a measured 8.9 (Afanas'ev and Stesmans, 2000)."], "quench_ps": 13.8, "partly_crystallised": false, "density_g_cm3": 7.277, "optical_permittivity_zz": 4.019, "gap_ev": {"r2scan": 3.802, "hse06": 4.866, "dielectric_dependent_pbe0": 5.622, "dielectric_dependent_pbe0_with_vibrations": 5.405}, "cations": {"Hf": {"anions_around": 6.333, "median_bond_angstrom": 2.107}, "Ta": {"anions_around": 5.577, "median_bond_angstrom": 1.947}}, "largest_force_left_ev_angstrom": 0.044, "structure_from_learned_potential": {"lattice_angstrom": [[11.351, 0.0, 0.0], [0.0, 11.351, 0.0], [0.0, 0.0, 11.351]], "sites_fractional": [["Hf", 0.9155, 0.8197, 0.9251], ["Ta", 0.7503, 0.969, 0.1619], ["Hf", 0.9526, 0.1294, 0.9599], ["Ta", 0.008, 0.3642, 0.7343], ["Ta", 0.3247, 0.8421, 0.6279], ["O", 0.6004, 0.992, 0.8088], ["O", 0.7949, 0.775, 0.4528], ["Ta", 0.5557, 0.4982, 0.3317], ["O", 0.7321, 0.9753, 0.5512], ["O", 0.4656, 0.172, 0.4571], ["O", 0.2588, 0.9312, 0.0195], ["O", 0.0311, 0.9702, 0.8971], ["O", 0.1775, 0.3464, 0.7442], ["Ta", 0.1957, 0.0011, 0.8646], ["O", 0.2982, 0.372, 0.1197], ["O", 0.4107, 0.8414, 0.1654], ["O", 0.776, 0.7149, 0.9634], ["O", 0.454, 0.8274, 0.9236], ["O", 0.232, 0.8702, 0.7743], ["O", 0.1238, 0.9527, 0.2033], ["O", 0.1394, 0.5553, 0.139], ["O", 0.9035, 0.6163, 0.2879], ["Ta", 0.1786, 0.5539, 0.5451], ["O", 0.0111, 0.2396, 0.6083], ["Ta", 0.8838, 0.9188, 0.4541], ["O", 0.5665, 0.708, 0.3284], ["Ta", 0.7349, 0.2975, 0.863], ["Ta", 0.6819, 0.5908, 0.0154], ["O", 0.7216, 0.1385, 0.1832], ["O", 0.6812, 0.5798, 0.1789], ["O", 0.4097, 0.7354, 0.7164], ["O", 0.166, 0.1437, 0.9734], ["O", 0.0416, 0.4931, 0.6074], ["O", 0.2085, 0.7066, 0.5906], ["O", 0.826, 0.8762, 0.7804], ["Ta", 0.7637, 0.2709, 0.2656], ["Ta", 0.2555, 0.4694, 0.2452], ["O", 0.2113, 0.1837, 0.2029], ["O", 0.417, 0.9918, 0.6501], ["O", 0.8297, 0.3609, 0.7426], ["Ta", 0.9726, 0.5033, 0.1908], ["O", 0.2495, 0.7022, 0.9986], ["O", 0.0862, 0.0826, 0.3907], ["O", 0.6187, 0.3643, 0.258], ["O", 0.4171, 0.1112, 0.0913], ["Ta", 0.2943, 0.2123, 0.0577], ["Ta", 0.74, 0.0028, 0.7253], ["Ta", 0.7471, 0.6827, 0.3241], ["O", 0.9586, 0.0054, 0.578], ["O", 0.1688, 0.0928, 0.7286], ["Ta", 0.443, 0.942, 0.0327], ["O", 0.0375, 0.7701, 0.0673], ["O", 0.8355, 0.9951, 0.3183], ["Ta", 0.363, 0.2997, 0.5021], ["O", 0.9802, 0.1536, 0.1336], ["O", 0.7, 0.445, 0.9386], ["O", 0.5782, 0.9629, 0.3607], ["O", 0.8515, 0.9669, 0.0336], ["O", 0.3547, 0.298, 0.9174], ["Ta", 0.331, 0.392, 0.7865], ["Ta", 0.1732, 0.919, 0.3613], ["O", 0.9087, 0.2446, 0.3434], ["O", 0.9456, 0.5541, 0.0396], ["O", 0.604, 0.9552, 0.0861], ["O", 0.8168, 0.1231, 0.8028], ["O", 0.6986, 0.5443, 0.4081], ["Ta", 0.4789, 0.1125, 0.7552], ["O", 0.232, 0.2035, 0.5231], ["Ta", 0.0997, 0.5986, 0.9492], ["O", 0.1708, 0.5488, 0.3829], ["O", 0.615, 0.1314, 0.6376], ["O", 0.3753, 0.0547, 0.8763], ["O", 0.8091, 0.2355, 0.9922], ["O", 0.2453, 0.5347, 0.868], ["O", 0.7546, 0.8095, 0.2087], ["O", 0.7016, 0.2075, 0.4162], ["O", 0.0789, 0.3726, 0.2496], ["O", 0.4037, 0.5429, 0.2591], ["O", 0.8474, 0.3945, 0.1833], ["Ta", 0.0579, 0.1995, 0.2658], ["Ta", 0.4601, 0.8493, 0.333], ["Hf", 0.3908, 0.6588, 0.8756], ["O", 0.0341, 0.7132, 0.8522], ["O", 0.5868, 0.2258, 0.8412], ["O", 0.2174, 0.7694, 0.2822], ["O", 0.3342, 0.965, 0.342], ["O", 0.0043, 0.2501, 0.8553], ["O", 0.1983, 0.9471, 0.5363], ["O", 0.0215, 0.8434, 0.4097], ["Ta", 0.6097, 0.0926, 0.4752], ["Ta", 0.1011, 0.1067, 0.5763], ["O", 0.4066, 0.2592, 0.6819], ["Ta", 0.1863, 0.8118, 0.1218], ["O", 0.0296, 0.4839, 0.8524], ["O", 0.3029, 0.4499, 0.5894], ["O", 0.4031, 0.799, 0.4796], ["O", 0.4483, 0.5082, 0.7929], ["O", 0.494, 0.4188, 0.4564], ["O", 0.5284, 0.6218, 0.9856], ["O", 0.2945, 0.3508, 0.3593]]}, "structure_after_r2scan": {"lattice_angstrom": [[11.172, 0.064, -0.233], [0.064, 11.341, -0.035], [-0.233, -0.035, 11.489]], "sites_fractional": [["Hf", 0.9192, 0.8225, 0.9203], ["Ta", 0.7591, 0.9738, 0.1572], ["Hf", 0.9603, 0.1306, 0.9589], ["Ta", 0.001, 0.3661, 0.7337], ["Ta", 0.3226, 0.8355, 0.628], ["O", 0.6055, 0.989, 0.8059], ["O", 0.7979, 0.7759, 0.4481], ["Ta", 0.5503, 0.5006, 0.349], ["O", 0.7368, 0.9786, 0.5459], ["O", 0.4613, 0.1751, 0.4592], ["O", 0.2568, 0.93, 0.0151], ["O", 0.0319, 0.9721, 0.8891], ["O", 0.1742, 0.3476, 0.7425], ["Ta", 0.1979, 0.0001, 0.8596], ["O", 0.2971, 0.3733, 0.1264], ["O", 0.4094, 0.8495, 0.1629], ["O", 0.7765, 0.7255, 0.9535], ["O", 0.4542, 0.8233, 0.9276], ["O", 0.229, 0.8689, 0.7715], ["O", 0.1254, 0.9467, 0.2022], ["O", 0.1316, 0.5527, 0.1364], ["O", 0.9074, 0.6179, 0.2914], ["Ta", 0.1663, 0.554, 0.5434], ["O", 0.0052, 0.2388, 0.6092], ["Ta", 0.8876, 0.9169, 0.4501], ["O", 0.5627, 0.703, 0.3273], ["Ta", 0.7378, 0.2956, 0.8591], ["Ta", 0.7021, 0.592, 0.0089], ["O", 0.7202, 0.1432, 0.1816], ["O", 0.6996, 0.5904, 0.17], ["O", 0.4093, 0.7307, 0.721], ["O", 0.1636, 0.1421, 0.9771], ["O", 0.0323, 0.4946, 0.6105], ["O", 0.2027, 0.7065, 0.5875], ["O", 0.8319, 0.8732, 0.7706], ["Ta", 0.7576, 0.2738, 0.2696], ["Ta", 0.2492, 0.4691, 0.2497], ["O", 0.2115, 0.183, 0.2071], ["O", 0.413, 0.9862, 0.654], ["O", 0.8231, 0.3599, 0.7354], ["Ta", 0.9631, 0.5049, 0.1884], ["O", 0.2577, 0.696, 0.0056], ["O", 0.0853, 0.0803, 0.3892], ["O", 0.6093, 0.3716, 0.2654], ["O", 0.4168, 0.1109, 0.0968], ["Ta", 0.2924, 0.2134, 0.0654], ["Ta", 0.7429, 0.0013, 0.7193], ["Ta", 0.746, 0.6831, 0.3174], ["O", 0.9644, 0.0018, 0.5757], ["O", 0.1728, 0.0961, 0.7271], ["Ta", 0.4457, 0.9443, 0.0288], ["O", 0.0474, 0.7672, 0.0628], ["O", 0.841, 0.9992, 0.3168], ["Ta", 0.3613, 0.3024, 0.5087], ["O", 0.9799, 0.1502, 0.1357], ["O", 0.7093, 0.4441, 0.9315], ["O", 0.5707, 0.958, 0.3649], ["O", 0.8593, 0.9658, 0.0321], ["O", 0.3507, 0.2956, 0.925], ["Ta", 0.3292, 0.3873, 0.7936], ["Ta", 0.1743, 0.9199, 0.3623], ["O", 0.9087, 0.2479, 0.3446], ["O", 0.9273, 0.5597, 0.0397], ["O", 0.6096, 0.9613, 0.0775], ["O", 0.8195, 0.1209, 0.7991], ["O", 0.7046, 0.5459, 0.4064], ["Ta", 0.4807, 0.1064, 0.7547], ["O", 0.2259, 0.2102, 0.5213], ["Ta", 0.1001, 0.5968, 0.9528], ["O", 0.1583, 0.5471, 0.382], ["O", 0.6097, 0.1249, 0.6355], ["O", 0.3799, 0.0507, 0.8784], ["O", 0.8131, 0.2322, 0.9895], ["O", 0.2456, 0.5329, 0.8724], ["O", 0.7506, 0.8181, 0.2111], ["O", 0.6987, 0.2043, 0.4149], ["O", 0.0751, 0.373, 0.2444], ["O", 0.3965, 0.546, 0.27], ["O", 0.8389, 0.3933, 0.1842], ["Ta", 0.0573, 0.201, 0.267], ["Ta", 0.4486, 0.8455, 0.3347], ["Hf", 0.3954, 0.6536, 0.8783], ["O", 0.035, 0.7095, 0.8517], ["O", 0.5873, 0.2241, 0.8394], ["O", 0.2408, 0.7728, 0.2856], ["O", 0.3352, 0.9732, 0.3477], ["O", 0.0026, 0.2515, 0.8526], ["O", 0.2006, 0.9472, 0.5353], ["O", 0.0262, 0.8392, 0.4039], ["Ta", 0.6073, 0.0899, 0.472], ["Ta", 0.1008, 0.1099, 0.5753], ["O", 0.4029, 0.258, 0.6853], ["Ta", 0.1999, 0.8123, 0.1218], ["O", 0.025, 0.4802, 0.8596], ["O", 0.2939, 0.4525, 0.5896], ["O", 0.4025, 0.7976, 0.4834], ["O", 0.4481, 0.5024, 0.7953], ["O", 0.4956, 0.4241, 0.4741], ["O", 0.543, 0.6188, 0.98], ["O", 0.2942, 0.3532, 0.3636]]}, "run_times": ["r²SCAN and HSE06 on the channel's crystal in our DFT code (8 atoms): 44 s on 16 vCPUs (Intel Xeon).", "melt, quench and vibrations of the glass with PET-MAD, 6 runs (100 atoms): 1,590 to 1,985 s each on 4 vCPUs (AMD EPYC).", "r²SCAN relaxation of the glass in our DFT code, 6 runs (100 atoms): 165 to 435 s each on 16 vCPUs (AMD EPYC, Intel Xeon).", "levels of the glass in our DFT code, once with HSE06 and twice with dielectric-dependent PBE0, 6 runs (100 atoms): 236 to 501 s each on 16 vCPUs (AMD EPYC).", "melt and quench of the insulator on the channel with PET-MAD, 10 runs (218 atoms): 527 to 1,132 s each on 16 vCPUs (AMD EPYC, Intel Xeon).", "r²SCAN relaxation of the stack in our DFT code, 10 runs (218 atoms): 259 to 676 s each on 16 vCPUs (AMD EPYC, Intel Xeon)."]}